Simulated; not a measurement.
{"material": "amorphous SiO₂/largely crystalline HfO₂ with an oxide layer of 75% Y and 25% Nb", "family": "dipole layers between amorphous silica and largely crystalline hafnia", "design": {"dopant": "Nb", "codopant": "Y", "share": 75}, "added_cations_1e14_per_cm2": {"Nb": 1.81, "Y": 5.44}, "method": "Learned potentials made this structure. NEP89 quenched the two films, and PET-MAD relaxed them, and then, with every mass set to 25 u, melted the middle of the stack at 5000 K, held it at 3200 K for 4.5 ps, cooled it to 1400 K in 9 ps and then to 100 K, and relaxed it. r²SCAN at 500 eV (PAW, Γ point, dipole correction) then relaxed it for up to 12 steps, towards 0.12 eV/Å. Atoms tagged 0 stayed where the potentials put them, and those tagged 2 moved as one body. The undoped stacks' and crystalline oxides' values were calculated beforehand in the DFT code, with the same PAW files. A threshold shift is the vacuum step of a blank, which is the same stack with a layer of HfO₂, less this stack's.", "check_against_measurements": "This method missed its check: for six elements, differences between mean shifts were 0.32 V off, where 0.25 was allowed and predicting no change gives 0.44. That supports a large change's direction, and not its size. The other quantities are unchecked. No measured shift was compared for Nb. Measured with Y alone, in other stacks: −0.14 V for 0.1 nm of its oxide, and −0.22 V for 0.7 nm (Zheng et al., IEEE Transactions on Electron Devices, 2022).", "limits": "There is no silicon channel, gate metal or fixed charge, and the layer was put at the interface by hand. The potentials have no explicit long-range electrostatics. PET-MAD's energies favour large dipoles more than r²SCAN's do, so it probably exaggerates differences between layers. The slab's free faces can set its gap. The melt's height is fixed by an assumed volume for each oxide, which the added thickness mostly repeats.", "note": "This is one small glass. Its step scatters from glass to glass by 0.6 to 1.2 V, depending on the layer, so only the mean of many is a prediction. A state's shares are as the DFT code divides it among the atoms, and another division would give other shares.", "zero_of_the_shifts": "The blank only adds HfO₂ to HfO₂, which should shift nothing, yet its vacuum step lies 0.26 ± 0.05 V from that of the stack with no layer, for an unknown cause. So the zero of these shifts is unsure by about that much, and those from the blank were mostly more negative than the measured ones.", "threshold_shift_of_all_cells_V": {"mean": -0.374, "standard_error": 0.071, "cells": 128, "mean_from_the_stack_with_no_layer": -0.109}, "r2SCAN": {"vacuum_step_hafnia_less_silica_eV": -0.791, "slab_gap_eV": 3.372, "highest_filled_state_shares": {"Si": 0.0, "O": 0.95, "Hf": 0.04, "Y": 0.0, "Nb": 0.0}, "lowest_empty_state_shares": {"Si": 0.01, "O": 0.32, "Hf": 0.05, "Y": 0.02, "Nb": 0.6}, "threshold_shift_V": -0.601, "largest_force_left_eV_per_angstrom": 0.101, "dopants": {"Nb": {"effective_coordination_number": 4.52, "oxygen_bond_angstrom": 1.91, "share_of_its_oxygens_on_Si": 0.2, "share_of_its_oxygens_on_Hf": 0.7}, "Y": {"effective_coordination_number": 5.24, "oxygen_bond_angstrom": 2.253, "share_of_its_oxygens_on_Si": 0.38, "share_of_its_oxygens_on_Hf": 0.69}}, "Si_O_Si_bridges": 42, "oxygens_on_one_Si": 12, "O_O_bonds": 0}, "structure_from_the_learned_potentials": {"cell_angstrom": [10.5, 10.5, 29.0], "elements": "Si O O O O O O O O O Si Si O Si O O O O O Si O O Si Si Si O O Si O O O O O Si Si Si Si O O O Si O Si O O Si O Si O O O O O O O Si Si O O Si O Si Si O O Si O O O O O Si Hf Hf O Hf Hf O O O Hf O Hf O O O O O O O O O O O Hf Hf O O O O O O O O O O O Hf O O O Hf O Hf Hf O Hf O O Hf O Hf Hf O O Hf O O Hf O O Hf Hf O Hf O O O Hf O Hf O O Hf O O O O Y O Y O Y O O Nb Y Nb O O O O O O Y Y", "tags": "0100100000001111101000011001101000111101010101101010101100100110000111101112121222122222222111221122211212211212121112121222111221112121111212211111111111111111111111", "positions_angstrom": [[1.001, 0.464, 6.256], [0.85, 9.306, 9.992], [0.733, 9.462, 5.63], [10.414, 1.648, 5.915], [2.768, 8.821, 11.713], [9.079, 9.995, 8.594], [3.467, 5.588, 7.469], [7.79, 6.24, 5.268], [2.524, 7.428, 5.643], [0.857, 7.606, 7.581], [3.625, 1.691, 6.72], [9.263, 5.832, 5.851], [8.854, 0.99, 12.555], [4.133, 8.182, 11.076], [5.284, 8.356, 12.22], [5.752, 1.986, 12.788], [4.684, 3.951, 11.31], [1.061, 4.887, 7.818], [10.092, 6.814, 15.497], [0.24, 6.236, 8.211], [2.949, 3.075, 7.207], [9.174, 3.035, 7.948], [0.988, 7.881, 5.979], [7.216, 6.076, 10.533], [4.561, 2.349, 11.66], [4.939, 6.402, 5.32], [7.831, 2.153, 5.89], [10.144, 0.461, 13.526], [0.309, 6.285, 9.798], [4.55, 7.909, 7.401], [4.901, 1.336, 10.411], [6.599, 3.22, 7.948], [0.977, 0.293, 7.862], [2.572, 4.368, 8.081], [8.645, 1.009, 10.886], [0.057, 10.411, 9.129], [9.983, 6.64, 11.121], [7.765, 10.075, 10.665], [10.41, 6.859, 5.259], [4.528, 9.289, 17.595], [3.802, 6.824, 6.436], [7.924, 2.298, 10.2], [9.294, 2.764, 6.324], [7.795, 4.816, 9.655], [5.089, 1.95, 6.052], [3.41, 4.991, 11.045], [2.819, 4.331, 9.657], [7.906, 3.385, 8.925], [0.673, 10.21, 12.533], [3.947, 0.714, 7.954], [3.783, 6.597, 10.795], [9.305, 6.053, 7.475], [10.144, 1.037, 10.233], [6.349, 5.993, 7.43], [9.85, 5.362, 12.125], [4.198, 1.237, 15.333], [7.565, 9.588, 8.924], [6.233, 4.165, 5.494], [8.509, 7.114, 10.635], [6.339, 5.727, 5.824], [6.504, 0.295, 8.698], [4.917, 0.273, 9.199], [1.185, 9.034, 11.56], [2.498, 0.951, 5.809], [7.126, 8.416, 7.905], [6.422, 2.822, 6.361], [9.533, 4.225, 5.599], [6.714, 5.728, 11.993], [6.084, 6.962, 9.706], [4.235, 10.289, 14.517], [4.554, 9.265, 9.835], [5.906, 7.376, 8.136], [8.545, 8.435, 15.596], [8.54, 9.13, 19.106], [1.743, 10.297, 18.297], [8.656, 7.212, 23.313], [7.222, 5.817, 17.914], [1.652, 8.467, 21.728], [3.507, 9.614, 20.045], [1.655, 0.492, 21.923], [3.404, 9.879, 22.212], [5.154, 8.467, 21.73], [7.168, 1.266, 17.342], [10.408, 6.063, 23.736], [3.404, 3.256, 23.683], [8.655, 5.74, 21.926], [10.405, 8.502, 23.685], [5.153, 3.216, 21.727], [6.9, 3.255, 23.682], [6.904, 8.505, 23.688], [3.406, 0.816, 23.737], [7.65, 7.365, 19.143], [3.444, 4.209, 17.555], [8.762, 4.485, 17.872], [3.405, 4.628, 22.212], [10.405, 9.877, 22.214], [7.363, 6.888, 16.288], [5.771, 1.424, 15.768], [10.405, 3.254, 23.681], [6.904, 0.815, 23.741], [1.655, 3.217, 21.727], [6.856, 4.365, 19.877], [8.395, 1.671, 18.885], [3.405, 6.065, 23.739], [5.982, 4.206, 17.297], [8.654, 8.467, 21.73], [5.156, 0.491, 21.922], [1.523, 8.92, 19.706], [3.157, 0.795, 16.513], [5.154, 5.742, 21.923], [8.34, 2.342, 16.116], [6.904, 9.878, 22.216], [7.758, 9.874, 17.281], [1.656, 7.212, 23.31], [4.857, 3.63, 19.068], [8.501, 7.28, 13.758], [0.933, 7.081, 16.997], [8.654, 0.491, 21.927], [8.104, 4.628, 14.533], [5.155, 1.963, 23.31], [5.438, 1.683, 18.506], [8.654, 1.963, 23.312], [5.154, 7.213, 23.312], [6.903, 6.066, 23.736], [2.927, 6.985, 16.764], [1.761, 3.937, 18.887], [1.244, 7.204, 18.97], [10.405, 0.815, 23.737], [1.656, 1.964, 23.31], [0.008, 4.17, 19.998], [10.242, 9.687, 20.086], [4.43, 5.621, 16.554], [6.903, 4.628, 22.212], [9.949, 8.655, 17.369], [10.406, 4.628, 22.211], [3.018, 2.306, 19.224], [4.653, 7.591, 15.15], [0.823, 5.065, 17.372], [8.676, 3.418, 19.652], [1.657, 5.742, 21.92], [9.966, 3.634, 16.428], [3.401, 8.506, 23.682], [8.654, 3.217, 21.728], [3.621, 0.579, 18.545], [5.223, 5.116, 14.778], [3.096, 1.975, 12.161], [3.352, 4.673, 20.038], [6.979, 9.128, 14.501], [0.694, 0.297, 16.442], [0.501, 1.583, 14.346], [5.393, 8.231, 19.514], [0.631, 2.442, 17.44], [6.296, 3.3, 14.602], [9.67, 10.012, 14.772], [0.304, 4.353, 14.708], [9.485, 5.666, 13.971], [6.286, 6.876, 13.762], [3.658, 8.864, 15.95], [0.325, 7.723, 11.974], [5.262, 6.432, 18.249], [1.774, 8.932, 15.798], [3.791, 2.658, 14.746], [2.397, 4.865, 12.27], [6.877, 9.769, 19.996], [6.096, 10.231, 13.002], [2.017, 3.178, 13.526]]}, "structure_after_r2SCAN": {"cell_angstrom": [10.5, 10.5, 29.0], "elements": "Si O O O O O O O O O Si Si O Si O O O O O Si O O Si Si Si O O Si O O O O O Si Si Si Si O O O Si O Si O O Si O Si O O O O O O O Si Si O O Si O Si Si O O Si O O O O O Si Hf Hf O Hf Hf O O O Hf O Hf O O O O O O O O O O O Hf Hf O O O O O O O O O O O Hf O O O Hf O Hf Hf O Hf O O Hf O Hf Hf O O Hf O O Hf O O Hf Hf O Hf O O O Hf O Hf O O Hf O O O O Y O Y O Y O O Nb Y Nb O O O O O O Y Y", "tags": "0100100000001111101000011001101000111101010101101010101100100110000111101112121222122222222111221122211212211212121112121222111221112121111212211111111111111111111111", "positions_angstrom": [[1.001, 0.464, 6.256], [0.8, 9.308, 9.989], [0.733, 9.462, 5.63], [10.414, 1.648, 5.915], [2.691, 8.857, 11.701], [9.079, 9.995, 8.594], [3.467, 5.588, 7.469], [7.79, 6.24, 5.268], [2.524, 7.428, 5.643], [0.857, 7.606, 7.581], [3.625, 1.691, 6.72], [9.263, 5.832, 5.851], [8.764, 1.056, 12.474], [4.045, 8.256, 11.006], [5.201, 8.445, 12.127], [5.61, 2.121, 12.745], [4.678, 4.074, 11.21], [1.061, 4.887, 7.818], [9.931, 7.045, 15.221], [0.24, 6.236, 8.211], [2.949, 3.075, 7.207], [9.174, 3.035, 7.948], [0.988, 7.881, 5.979], [7.23, 6.091, 10.498], [4.485, 2.482, 11.575], [4.939, 6.402, 5.32], [7.831, 2.153, 5.89], [10.024, 0.544, 13.433], [0.356, 6.326, 9.788], [4.55, 7.909, 7.401], [4.893, 1.369, 10.41], [6.599, 3.22, 7.948], [0.977, 0.293, 7.862], [2.572, 4.368, 8.081], [8.605, 1.012, 10.826], [0.046, 10.427, 9.121], [9.96, 6.677, 11.055], [7.757, 10.066, 10.63], [10.41, 6.859, 5.259], [4.134, 9.403, 17.325], [3.802, 6.824, 6.436], [7.878, 2.301, 10.174], [9.294, 2.764, 6.324], [7.81, 4.822, 9.636], [5.089, 1.95, 6.052], [3.39, 5.098, 10.974], [2.778, 4.341, 9.652], [7.906, 3.385, 8.925], [0.582, 10.239, 12.512], [3.947, 0.714, 7.954], [3.73, 6.691, 10.645], [9.305, 6.053, 7.475], [10.118, 1.07, 10.199], [6.349, 5.993, 7.43], [9.782, 5.377, 12.009], [3.938, 1.4, 15.123], [7.565, 9.588, 8.924], [6.233, 4.165, 5.494], [8.51, 7.155, 10.511], [6.339, 5.727, 5.824], [6.504, 0.295, 8.698], [4.917, 0.307, 9.192], [1.108, 9.057, 11.56], [2.498, 0.951, 5.809], [7.126, 8.416, 7.905], [6.422, 2.822, 6.361], [9.533, 4.225, 5.599], [6.768, 5.751, 11.969], [6.072, 6.958, 9.696], [3.919, 10.446, 14.299], [4.487, 9.317, 9.787], [5.906, 7.376, 8.136], [8.366, 8.575, 15.467], [8.145, 9.113, 18.953], [1.376, 10.682, 18.148], [8.226, 7.418, 22.977], [6.8, 5.954, 17.59], [1.222, 8.673, 21.393], [3.128, 9.812, 19.761], [1.226, 0.698, 21.588], [2.975, 10.085, 21.877], [4.725, 8.673, 21.395], [6.893, 1.318, 17.148], [9.978, 6.269, 23.401], [2.975, 3.462, 23.348], [8.225, 5.946, 21.591], [9.975, 8.708, 23.35], [4.723, 3.422, 21.392], [6.471, 3.461, 23.347], [6.474, 8.711, 23.352], [2.976, 1.022, 23.401], [7.121, 7.403, 18.936], [3.047, 4.326, 17.274], [8.367, 4.669, 17.575], [2.975, 4.833, 21.877], [9.975, 10.083, 21.879], [7.122, 7.04, 16.002], [5.517, 1.485, 15.552], [9.976, 3.46, 23.346], [6.474, 1.021, 23.406], [1.226, 3.423, 21.392], [6.428, 4.546, 19.544], [8.05, 1.851, 18.672], [2.976, 6.271, 23.404], [5.628, 4.305, 16.933], [8.224, 8.673, 21.395], [4.727, 0.697, 21.587], [1.171, 9.156, 19.376], [2.88, 1.03, 16.304], [4.724, 5.947, 21.588], [8.052, 2.418, 15.926], [6.475, 10.084, 21.881], [7.573, 9.957, 17.083], [1.227, 7.418, 22.975], [4.476, 3.786, 18.762], [8.325, 7.421, 13.551], [0.689, 7.186, 16.796], [8.224, 0.697, 21.592], [8.041, 4.733, 14.573], [4.726, 2.168, 22.975], [5.135, 1.844, 18.237], [8.225, 2.169, 22.977], [4.724, 7.418, 22.977], [6.473, 6.272, 23.401], [2.519, 6.986, 16.022], [1.39, 4.076, 18.68], [1.54, 7.476, 18.593], [9.976, 1.021, 23.402], [1.226, 2.17, 22.975], [-0.415, 4.392, 19.715], [9.838, 9.825, 19.793], [4.029, 5.672, 16.158], [6.474, 4.834, 21.876], [9.588, 8.468, 17.393], [9.976, 4.834, 21.876], [2.738, 2.484, 19.015], [4.504, 7.764, 14.96], [0.421, 5.254, 17.24], [8.272, 3.625, 19.345], [1.228, 5.948, 21.585], [9.618, 3.854, 16.179], [2.971, 8.712, 23.347], [8.224, 3.422, 21.393], [3.334, 0.771, 18.313], [5.041, 5.249, 14.479], [2.974, 2.174, 11.976], [2.982, 4.88, 19.734], [6.844, 9.314, 14.36], [0.507, 0.639, 16.258], [0.344, 1.742, 14.165], [4.929, 8.286, 19.219], [0.287, 2.675, 17.239], [6.16, 3.447, 14.558], [9.529, 10.164, 14.708], [0.167, 4.558, 14.57], [9.307, 5.831, 13.806], [6.131, 7.014, 13.647], [3.359, 8.974, 15.663], [0.255, 7.742, 11.979], [4.823, 6.554, 17.804], [1.474, 9.159, 15.781], [3.562, 2.847, 14.573], [2.388, 5.064, 12.208], [6.423, 9.879, 19.645], [5.897, 10.381, 12.916], [1.815, 3.358, 13.328]]}, "run_times": ["melt and quench of 2 cells with the learned potential PET-MAD, 64 runs (166 atoms): 2,129 to 5,341 s each on 4 vCPUs (AMD EPYC, Intel Xeon).", "r²SCAN relaxation, 128 runs (166 atoms): 112 to 781 s each on 16 vCPUs (AMD EPYC, Intel Xeon).", "HSE06 single point, 4 runs (166 atoms): 390 to 720 s each on 16 vCPUs (AMD EPYC, Intel Xeon)."]}